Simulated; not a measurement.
{"formula": "SrThNb2O8", "space_group": "I-4", "property": "Bader charges", "method": {"name": "r²SCAN, with Bader's analysis of the density", "program": "our DFT code", "known_error": "In our tests on over 100 crystals, our DFT code's and VASP's mean charges of an element differed by 0.01 e in the median, and by about 0.3 e at most, in perchlorates, where our DFT code's match a calculation with all the electrons."}, "notes": ["A Bader charge is not an oxidation state: in a salt it's usually smaller, and in an alloy it also counts how the atoms share the space.", "Our own script averages the atoms' charges, and gives any maximum of the density on a bond between two like atoms of a non-metal or metalloid to those atoms.", "The values leave out spin–orbit coupling.", "The remaining notes are on the crystal's structure and ground state.", "In a wide-gap oxide of Ti, V, Nb, Ta, Mo or W, the gap in r²SCAN is typically 0 to 15% below the measured edge of absorption, by our tests."], "values": {"mean_charges_e": {"Sr": 1.66, "Th": 2.88, "Nb": 2.76, "O": -1.26}, "mean_basin_volumes_Å3": {"Sr": 15.4, "Th": 17.1, "Nb": 10.2, "O": 14.2}}, "structure": {"cell": {"a": 5.373, "c": 11.512}, "sites": [["Sr", "2a", 0, 0, 0], ["Th", "2c", 0, 0.5, 0.25], ["Nb", "2b", 0, 0, 0.5], ["Nb", "2d", 0, 0.5, 0.75], ["O", "8g", 0.1548, 0.2434, 0.4093], ["O", "8g", 0.1733, 0.7443, 0.8322]], "relaxed_in": "r²SCAN", "starting_structure": "a calculated one from the Alexandria database"}, "ground_state": {"method": "r²SCAN", "program": "our DFT code", "energy_above_hull_meV_per_atom": 20, "magnetic_order": "none"}, "run_times": {"this_property": ["Our DFT code, r²SCAN single point with Bader charges (12 atoms, 245 k-points): 28 s on 4 vCPUs (Intel Xeon)."]}}